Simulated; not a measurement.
{"step": "CH3NC(CH3)NC* → CH2NC(CH3)NC* + H*", "face": "Ir(111)", "about": "Part of a network of reactions for the thermal atomic layer deposition of Ir on itself. The slab was cut from the crystal at rev-vdW-DF2's lattice (a = 3.859 Å), and is 11.1 Å thick, with its lowest 67% of atoms held. In rev-vdW-DF2's tests of this slab with Cl, CO and an adatom, a finer k-mesh than the energies' moved an energy of adsorption by up to 0.02 eV (1.0%), a wider cell (where the site was the same) by 0.05 eV (2.3%), and more held layers by 0.06 eV (2.9%), where the percentages are of those energies' mean size.", "method": "Plane-wave PAW DFT in our DFT code. rev-vdW-DF2 made the structures and vibrations, from starts that learned potentials proposed, and r²SCAN+rVV10, optB88-vdW and RPBE are single points on those structures. optB88-vdW is close kin to rev-vdW-DF2, so their agreement shows little, and RPBE has no dispersion, so it binds large fragments too weakly. A star marks what is adsorbed. Each fragment is alone in its cell on a clean face, where a film that grows is crowded and rough. Energies are electronic, with no zero-point energy unless they say so. The slab is Ir96, with its lowest 64 atoms held, in a cell of 1.03 nm² by 30 Å, with a dipole correction. Its k-mesh is 2×2 shifted for structures and 3×3 shifted for energies, which are extrapolated from a Gaussian smearing of 0.2 eV. Each energy had a search for lower electronic states. rev-vdW-DF2's also tested for a magnet, and the other methods have spin only where it found one. Wavenumbers are with the slab held still, so by the reduced mass the stretch of a bond to one of its atoms is too low, by up to about half where that atom is much the lighter. Reactants and products are each at their lowest found, and apart, from runs that aren't among those timed here. Atoms count as bonded within 1.22 times the sum of their covalent radii plus 0.1 Å, and hollows of different stacking aren't told apart.", "search": "The learned potential PET-MAD began 18 scans and 40 guesses with the bonds half made, and refined the lowest, which it also tried at 24 other places. Another learned potential climbed from 32 copies of the lowest tops. DFT tried 2 of the lowest paths, and a lower one may exist. Moves between sites and conformers are taken to be faster than the step. One calculator jumped between all these structures, which is the likely cause of any warning on its trajectory's energy.", "known_errors": ["Against 15 barriers of small molecules on Ru, Rh, Ir and NiAl, derived from measurements (three are those of functionals that match molecular beams, one of them RPBE), the mean absolute error was 0.41 eV (46% of the mean size) in rev-vdW-DF2, 0.50 (55%) in r²SCAN+rVV10, 0.35 (39%) in optB88-vdW and 0.16 (18%) in RPBE. On average rev-vdW-DF2 put the 7 from the gas 0.56 eV (77%) too low, the 5 splittings on the surface 0.29 eV (31%) too low and the 3 recombinations 0.28 eV (22%) too high. In rev-vdW-DF2, 29 differences between them of over 0.2 eV (0.87 on average) were 58% off, and 86% had the right sign. So rev-vdW-DF2 missed our pass mark (0.2 eV and 25%, with differences under 50% off and 85% right in sign). RPBE met it. Trends between faces are barely tested. No measured case had a halogen, a precursor or a large ligand, or was on Mo or a silicide.", "A random 162 steps were searched again on PET-MAD alone, about three times as hard and from another seed. In rev-vdW-DF2 its top was over 0.1 eV lower (about 14% of a typical barrier) in 24, and that much higher in 11. Only 10 of the lower ones were converged saddles that lead to the products, and those were at most 0.5 eV lower.", "As a test of the program alone, VASP made r²SCAN+rVV10 single points on the same structures for 1099 steps of smaller fragments without spin. Its barriers differed from our DFT code's by a mean 0.004 eV (0.6% of their mean size), and by at most 0.03."], "outcome": "The top is a saddle that was converged on DFT's forces, with a negative curvature along its mode. DFT relaxations from its two sides gave the structures before and after it. Those could stop at 0.05 eV/Å, so either may be a shelf and no true minimum.", "top_above_the_reactants_eV": {"rev-vdW-DF2": 0.5, "r²SCAN+rVV10": 0.45, "optB88-vdW": 0.62, "RPBE": 0.67, "range": "0.22 eV, 39% of their mean size (0.17 eV without RPBE)"}, "reaction_energy_eV": {"rev-vdW-DF2": -0.4, "r²SCAN+rVV10": -0.48, "optB88-vdW": -0.32, "RPBE": -0.22, "range": "0.26 eV, 73% of their mean size (0.16 eV without RPBE)", "signs": "agree"}, "rates": {"about": "By transition-state theory, at kT/h over the highest in free energy of the top and the two sides, with no tunnelling, diffusion or count of equivalent paths. Where two fragments meet, a constant is per site, and is to be multiplied by both coverages. The adsorbate's atoms vibrate harmonically on a rigid slab, with imaginary modes and those under 50 cm⁻¹ raised to that, which understates the entropy of what is loosely bound.", "°C": [200, 300, 400], "forward": {"rev-vdW-DF2_zero_point_change_to_the_top_eV": -0.14, "rev-vdW-DF2_prefactor_over_the_top_at_300_°C_per_s": "3.4e+12", "log10_rate_constant_per_s": {"rev-vdW-DF2": [8.6, 9.4, 9.9], "r²SCAN+rVV10": [9.2, 9.8, 10.3], "optB88-vdW": [7.4, 8.3, 9.0], "RPBE": [6.9, 7.9, 8.7], "range": [2.3, 1.9, 1.6], "range_without_RPBE": [1.8, 1.5, 1.3]}}, "backward": {"rev-vdW-DF2_zero_point_change_to_the_top_eV": -0.02, "rev-vdW-DF2_prefactor_over_the_top_at_300_°C_per_s": "6.1e+12", "log10_rate_constant_per_s": {"rev-vdW-DF2": [3.3, 5.0, 6.2], "r²SCAN+rVV10": [3.0, 4.7, 5.9], "optB88-vdW": [2.9, 4.7, 5.9], "RPBE": [3.5, 5.2, 6.3], "range": [0.6, 0.5, 0.4], "range_without_RPBE": [0.4, 0.3, 0.3]}}}, "in_rev-vdW-DF2": {"apart": {"CH3NC(CH3)NC*": "C to 3 Ir; N to 1 Ir", "CH2NC(CH3)NC*": "C to 3 Ir; N to 1 Ir; C to 1 Ir", "H*": "H to 1 Ir"}, "along_the_path": {"before": {"eV_against_the_top_on_the_structures_mesh": -0.5, "parting_C9–H12_Å": 1.11, "bonded": "C to 3 Ir; N to 1 Ir"}, "top": {"eV_against_the_top_on_the_structures_mesh": 0.0, "parting_C9–H12_Å": 1.47, "bonded": "C to 3 Ir; N to 1 Ir; C to 1 Ir; H to 1 Ir"}, "after": {"eV_against_the_top_on_the_structures_mesh": -0.7, "parting_C9–H12_Å": 2.55, "bonded": "C to 3 Ir; N to 1 Ir; C to 1 Ir; H to 3 Ir"}}, "at_the_top": {"bonds_to_the_slab_Å": {"C1–Ir(s)": [2.0, 2.04, 2.13], "N8–Ir(s)": [2.03], "C9–Ir(s)": [2.31], "H12–Ir(s)": [1.65]}, "own_bonds_Å": {"C1–N2": 1.33, "N2–C3": 1.33, "C3–C4": 1.5, "C3–N8": 1.35, "N8–C9": 1.43}, "bader_charge_e": -0.4, "bader_charges_e": {"C1": 0.18, "N2": -1.12, "C3": 1.01, "C4": 0.03, "N8": -1.05, "C9": 0.26}, "work_function_eV": {"clean": 5.75, "with_it": 4.6}, "d_band_centre_of_the_bonded_atoms_when_clean_eV": -2.13, "largest_move_of_a_slab_atom_Å": 0.2, "wavenumbers_cm-1": "737i 66 136 152 169 223 271 284 336 357 432 485 535 586 620 691 769 882 987 1013 1091 1145 1187 1283 1354 1358 1397 1416 1435 1453 1971 2917 2942 2982 3006 3067", "structure_Å": "C1 0.00 0.00 1.34; N2 0.17 0.06 2.65; C3 1.38 -0.32 3.05; C4 1.79 -0.17 4.48; H5 2.50 0.66 4.59; H6 2.27 -1.08 4.86; H7 0.90 0.05 5.08; N8 2.21 -0.83 2.12; C9 3.60 -1.09 2.33; H10 3.85 -2.15 2.43; H11 4.00 -0.53 3.19; H12 4.62 -0.28 1.64; Ir(s) -1.28 -0.87 0.08; Ir(s) 1.56 -0.88 0.19; Ir(s) 0.12 1.58 0.06; Ir(s) 4.26 -0.85 0.13"}}, "run_times": ["a search for a fragment's poses with the learned potential PET-MAD (108 atoms): 635 s on 16 vCPUs (AMD EPYC).", "a search for a step's saddles with the learned potential PET-MAD (108 atoms): 545 s on 16 vCPUs (Intel Xeon).", "rev-vdW-DF2 search for a saddle and its ends in our DFT code, with the learned potential PET-MAD choosing the steps (108 atoms): 897 s on 16 vCPUs (AMD EPYC).", "rev-vdW-DF2 relaxation of a slab in our DFT code (96 atoms): 58 s on 16 vCPUs (AMD EPYC).", "rev-vdW-DF2 single point on a slab in our DFT code, with a search for lower electronic states, 3 runs (96 to 108 atoms): 37 to 1,817 s each on 16 vCPUs (AMD EPYC, Intel Xeon).", "r²SCAN+rVV10 single point on a slab in our DFT code, with a search for lower electronic states, 2 runs (96 to 108 atoms): 276 to 568 s each on 16 vCPUs (AMD EPYC).", "optB88-vdW single point on a slab in our DFT code, with a search for lower electronic states, 2 runs (96 to 108 atoms): 70 to 135 s each on 16 vCPUs (AMD EPYC).", "RPBE single point on a slab in our DFT code, with a search for lower electronic states, 2 runs (96 to 108 atoms): 52 to 70 s each on 16 vCPUs (AMD EPYC).", "searches for saddles and their ends with a learned potential, and not DFT (108 atoms): 9 s on one shared H100.", "rev-vdW-DF2 force constants of an adsorbate by finite differences in our DFT code, 2 runs (108 atoms): 1,782 to 5,869 s each on 16 vCPUs (Intel Xeon)."]}